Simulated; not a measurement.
{"formula": "RbTl2PaF8", "space_group": "I-4m2", "property": "refractive index and optical absorption", "method": {"name": "r²SCAN by independent particles, moved to HSE06's gap, without excitons, local fields, phonons or spin–orbit coupling", "program": "dft", "known_error": "In our tests on 54 crystals with direct gaps over 1.2 eV, it missed the refractive index measured below the gap by 3% on average, while Abbe numbers were about a quarter too high, and absorption near the edge was often only half the measured."}, "notes": ["If p, d or f levels of Tl and Pa form a band edge, spin–orbit coupling mixes them, which can brighten a weak or forbidden transition, though not one that parity forbids. r²SCAN misplaces the f levels of Pa, so the transitions from or to them are unreliable.", "The onsets share the error of HSE06's gap. In our three tests on gaps that end in an empty f level, HSE06 without spin–orbit coupling lay 0 to 1.1 eV above the measured optical gap.", "In our tests on five halides of Tl or Pb, HSE06's gap with the coupling was 0.4 to 1.0 eV narrower than the measured one.", "Coordinates of k are in the reciprocal axes of the conventional cell.", "The remaining notes are on the crystal's structure and ground state.", "Few compounds of Pa have been made, so a missing competing phase is likelier than usual.", "Where empty 5f levels set the gap, that in r²SCAN can be far narrower than a hybrid functional's, and we haven't tested it against measurement.", "With spin–orbit coupling a gap in r²SCAN is usually too narrow, so it needn't be nearer the real one than the gap without."], "caution": "Some of these results are doubtful; see the notes after them.", "structure": {"cell": {"a": 6.168, "c": 12.21}, "sites": [["Rb", "2a", 0, 0, 0], ["Tl", "2b", 0, 0, 0.5], ["Tl", "2c", 0, 0.5, 0.25], ["Pa", "2d", 0, 0.5, 0.75], ["F", "16j", 0.2075, 0.2925, 0.855]], "relaxed_in": "r²SCAN", "starting_structure": "a calculated one from the Alexandria database"}, "values": {"refractive_index_at_long_wavelengths": 1.67, "electronic_permittivity": 2.78, "refractive_index_at_589_nm": 1.7, "refractive_index_at_589_nm_by_polarisation": {"across c": 1.7, "along c": 1.69}, "birefringence_at_long_wavelengths": 0.005, "birefringence_at_589_nm": 0.006, "abbe_number": 33, "onset_of_direct_absorption_at_1_per_μm_eV": 4.9, "onset_above_band_gap_eV": 0.04, "onset_of_direct_absorption_at_10_per_μm_eV": 4.91, "direct_absorption_at_589_nm_per_μm": 0, "efficiency_of_an_ideal_solar_cell_0.5_μm_thick_by_direct_absorption_percent": 0.0}, "ground_state": {"method": "r²SCAN", "program": "dft", "energy_above_hull_meV_per_atom": 5, "magnetic_order": "none"}, "notes_on_the_results": {"notes": ["Every transition is moved up by 1.07 eV, which makes the least direct gap 4.90 eV, as in HSE06. The band gap in HSE06 is 4.86 eV, and without phonons nothing is absorbed between the two.", "The transition across r²SCAN's least direct gap, at the zone-boundary point k = (0.5, 0.5, 0.5), is weak: its Kane energy 2|p|²/m is 0.63 eV, as a mean over polarisations (0.76 across c and 0.38 along c). Several states lie at each end, and the Kane energy is summed over those at one end. The first transition at that point whose mean Kane energy is 1 eV or more lies 2.16 eV higher. But absorption is strong just above that gap, so the transition across the least direct gap doesn't describe the edge.", "Up to 12 eV, the mean ε₂, smoothed by 0.1 eV, has 5 peaks, of which the lowest in energy and the most prominent are 2.3 at 5.1 eV, 3.6 at 7.0 eV, 3.7 at 8.3 eV and 4.0 at 9.8 eV.", "Spin–orbit coupling, which is left out, narrows the least direct gap by 0.20 eV, and may move the onsets by as much."]}, "run_times": {"this_property": ["HSE06 single point with band energies (12 atoms, 3×3×3 k-mesh, bands at 5 k-points): 27 s on 16 vCPUs (AMD EPYC).", "r²SCAN single point with independent-particle optics (12 atoms, 75 k-points, 110 bands, k·p interpolation between the k-points): 78 s on 4 vCPUs (Intel Xeon).", "r²SCAN single point with independent-particle optics (12 atoms, 75 k-points, 1 k-point for the optics, 37 empty bands): 19 s on 4 vCPUs (Intel Xeon).", "Together these used 14 vCPU-minutes."]}}